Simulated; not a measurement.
{"formula": "RbSrTiCl6", "space_group": "Cc", "property": "orbital make-up of the electronic states", "method": {"name": "r²SCAN+U+rVV10 (U = 1.4 eV on Ti), with Löwdin's projections of the states", "program": "our DFT code", "known_error": "In our tests on eleven compounds of Cr to Ni, VASP's U, which acts on other orbitals than our DFT code's, gave the d states 1 to 9 points more of the valence edge, in one made the lowest empty state another band's, and moved the d states' centre up by up to 0.4 eV and the anion's p down by up to 0.6 in the five where those were compared, while another choice of orbitals often changes a share by 10 to 60% of itself."}, "notes": ["Our DFT code projects the states on free atoms' orbitals, made orthogonal by Löwdin's method, and our own script averages over energy, so counts and shares are approximate.", "A shell's centre is the mean energy of the middle 80% of its filled states, over all its element's atoms, and its marks are the means around their 10% and 90% points. Its count includes its share of the bonds, so a formally empty shell has one too.", "Energies are from the valence-band top, and states are counted down to −17 eV. A shell may have gaps between its marks, so its centre is a mean and needn't be a level. Weight in a distant band can pull a mark far out, and the centre too.", "The U lowers the filled states of the shell that it acts on and raises the empty ones, so these figures depend on its size.", "The shares of the highest filled and the lowest empty state are means over any states that are degenerate with them. Those within 0.3 eV can differ, since a flatter band nearby can outweigh that state.", "The rest of the states lies in shells that aren't named, such as most elements' outer s, or in no orbital, as between the atoms. Most metals' empty p shells aren't projected on, so their neighbours' counts and shares take in part of that weight.", "The empty d shell of Sr is projected on for the shares, and not for the counts.", "The d shell of Sr is wide enough to take in part of the neighbours' states, so its weight in the filled states can be too high.", "These states are calculated without spin–orbit coupling, which would split Rb 4p.", "The remaining notes are on the crystal's structure and ground state.", "In our tests on five chlorides and bromides, the gap in r²SCAN with a U was up to 1.5 eV too narrow.", "r²SCAN+U+rVV10 can choose the wrong magnetic order, or give one to a crystal that really has none.", "A U can give moments to a compound with one d electron that really has none, as it does the metal SrVO₃, and VO₂, whose ions really pair.", "With a U, an order of the d orbitals can distort a crystal far more than it really does."], "caution": "The crystal's structure or ground state is in some doubt; see the notes after the results.", "structure": {"cell": {"a": 6.851, "b": 12.105, "c": 11.419, "beta": 90.44}, "sites": [["Rb", "4a", 0, 0.0006, 0], ["Sr", "4a", 0.0026, 0.3342, 0.2918], ["Ti", "4a", 0.0034, 0.3328, 0.854], ["Cl", "4a", 0.0781, 0.1652, 0.7409], ["Cl", "4a", 0.2032, 0.4535, 0.7362], ["Cl", "4a", 0.209, 0.126, 0.239], ["Cl", "4a", 0.2704, 0.2753, 0.9788], ["Cl", "4a", 0.2842, 0.2686, 0.4811], ["Cl", "4a", 0.4573, 0.0034, 0.4766]], "relaxed_in": "r²SCAN+U+rVV10 (U = 1.4 eV on Ti)", "starting_structure": "a calculated one from the Alexandria database"}, "values": {"filled_shells": {"Rb 4p": {"electrons_per_atom": 6.0, "centre_eV": -9.96, "lower_mark_eV": -10.0, "upper_mark_eV": -9.9}, "Ti 3d": {"electrons_per_atom": 2.4, "centre_eV": -2.62, "lower_mark_eV": null, "upper_mark_eV": -0.1}, "Cl 3p": {"electrons_per_atom": 5.6, "centre_eV": -3.09, "lower_mark_eV": -4.3, "upper_mark_eV": -2.0}}, "shares_within_0.3_eV_of_the_valence_band_top_percent": {"Ti 3d": 77, "Cl 3p": 21, "Sr 4d": 1, "the rest": 2}, "shares_within_0.3_eV_of_the_conduction_band_bottom_percent": {"Ti 3d": 87, "Cl 3p": 10, "Sr 4d": 1, "the rest": 2}, "shares_of_the_highest_filled_state_percent": {"Ti 3d": 75, "Cl 3p": 23, "the rest": 1}, "shares_of_the_lowest_empty_state_percent": {"Ti 3d": 87, "Cl 3p": 9, "Sr 4d": 1, "the rest": 3}, "other_spins_edge_below_the_valence_band_top_eV": 1.78, "other_spins_edge_above_the_conduction_band_bottom_eV": 0.63, "top_and_bottom_have_opposite_spins": false}, "ground_state": {"method": "r²SCAN+U+rVV10", "program": "our DFT code", "energy_above_hull_meV_per_atom": 43, "magnetic_order": "ferromagnetic", "kind_of_order_is_decided_in_this_method": false}, "notes_on_the_results": {"notes": ["Part of Ti 3d lies far down, among the s bands, which pull its lower mark down to −7.2 eV, so that isn't given as a value.", "The highest energy at which Rb 4p holds most of the states is −9.91 eV, and the next band begins 4.90 eV above that.", "The remaining notes are on the crystal's structure and ground state.", "The crystal's relaxation moved far from the starting structure.", "The crystal's relaxation began in space group P-31c with 18 atoms in the primitive cell, and didn't keep that symmetry.", "The magnetic order is undecided, since the lowest states are too close to rank with confidence.", "The electrons with a U may settle in several states, and this is the lowest that a search found in this cell."]}, "run_times": {"this_property": ["Our DFT code, r²SCAN+U+rVV10 single point with density of states, 2 runs (18 atoms, 75 k-points, 500-point k-mesh for the density of states, spin-polarised): 3.7 to 5.3 min each on 16 vCPUs (Intel Xeon).", "Of these, the runs added for the analysis of the shells (methods run: r²SCAN+U+rVV10) used 59 vCPU-minutes.", "Of these, the runs added for the analysis of the band edges (methods run: r²SCAN+U+rVV10) used 86 vCPU-minutes.", "A calculation may also rest on runs that weren't added for it."]}}